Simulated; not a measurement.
{"formula": "Ca8NiIn2", "space_group": "C2/m", "property": "magnetic ground state among collinear orders", "method": {"name": "r²SCAN", "program": "dft", "known_error": "On metals of V to Ni other than oxides and halides in our tests, it told rightly whether a magnet has a net moment or is an antiferromagnet in 82 of 96, made strong magnets' net moments 14% too large on average, and gave moments to 13 of 22 that have no magnetic order. Its competing phases and elements may have used any of our builds. Put on one zero, their energies agreed within 0.13 meV per atom in nine of ten, but about one magnetic run in fifty ended in another state."}, "notes": ["The moments are spins alone, and a site's is that within a sphere whose radius is about 0.4 of its atom's shortest bond.", "A label such as Ca1 counts that element's sites, in the structure's order.", "Plain r²SCAN's moments in the antiferromagnetic metals that we tested were about right where the measured ones are large, but 1 to 2 μB too high where those are about 2 μB or less. Plain r²SCAN also gives moments, small or large, to many metals that have no magnetic order."], "caution": "Some of these results are doubtful; see the notes after them.", "structure": {"cell": {"a": 18.549, "b": 5.478, "c": 7.246, "beta": 109.76}, "sites": [["Ca", "4i", 0.0954, 0, 0.4171], ["Ca", "4i", 0.1499, 0, 0.9487], ["Ca", "4i", 0.2941, 0, 0.715], ["Ca", "4i", 0.4801, 0, 0.2101], ["Ni", "2a", 0, 0, 0], ["In", "4i", 0.3216, 0, 0.2985]], "relaxed_in": "r²SCAN", "starting_structure": "a calculated one from the Alexandria database"}, "values": {"magnetic_order": "antiferromagnetic", "kind_of_order_is_decided_in_this_method": true, "net_moment_μB_per_formula_unit": 0.0, "site_moments_μB": {"Ca1": [0.04, -0.04], "Ca2": [0.04, -0.04], "Ni": [0.37, -0.37]}, "list_of_orders": [{"order": "the ground state's order (spins opposed in all of the Ni–Ni pairs at 5.48 Å, none at 7.25 Å and half at 9.67 Å)", "energy_meV_per_magnetic_atom": -14.7}, {"order": "spins opposed in none of the Ni–Ni pairs at 5.48 Å, all at 7.25 Å and all at 9.67 Å", "energy_meV_per_magnetic_atom": -10.5}, {"order": "spins opposed in none of the Ni–Ni pairs at 5.48 Å, none at 7.25 Å and all at 9.67 Å", "energy_meV_per_magnetic_atom": -6.7}, {"order": "spins opposed in none of the Ni–Ni pairs at 5.48 Å, all at 7.25 Å and none at 9.67 Å", "energy_meV_per_magnetic_atom": -6.3}, {"order": "parallel spins (0.3 μB on Ni)", "energy_meV_per_magnetic_atom": 0}]}, "ground_state": {"method": "r²SCAN", "program": "dft", "energy_above_hull_meV_per_atom": 61}, "notes_on_the_results": {"notes": ["By their coarse meshes of k-points, the list's energies can be several meV off.", "Spins are opposed in all of the Ni–Ni pairs at 5.48 Å and in none at 7.25 Å. The spins form alternating (110) layers, 5.2 Å apart.", "This is the lowest state found from seven collinear starts. The list's distances and energies, per Ni, are from rougher runs with fewer k-points, on the structure relaxed from parallel spins. With the full k-points, and relaxed only where that promised a gain, this state lies 12.3 meV per Ni below parallel spins. Relaxing this order promised next to no gain, so its structure is the one to which the parallel start relaxed. The list leaves out further states, from −4.4 up."]}}